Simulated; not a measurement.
{"property": "adsorption energy", "adsorbate": "O3", "adsorbate_name": "ozone", "adsorbate_formula": "O3", "surface": "a free monolayer of WSe₂", "series": ["Adsorption of oxidants on a free monolayer of WSe₂, changing the oxidant", "Adsorption of O3 on layered materials, changing the material"], "definition": "The energy of the slab with one adsorbate, less those of the relaxed clean slab and the free adsorbate, so that a negative one means binding. It has no zero-point, thermal or spin–orbit term.", "method": "Plane-wave PAW DFT, with a dipole correction and Gaussian smearing of 0.01 eV, extrapolated to none. r²SCAN+rVV10 relaxed the slabs at a cutoff of 570 eV with a shifted 2×2 mesh. rev-vdW-DF2, RPBE-D3 and HSE06-D3 are self-consistent single points on those structures, at 510 eV. D3 is the dftd3 library's, with zero damping for RPBE and Becke–Johnson damping for HSE06. The free adsorbate is in a box, at Γ. The DFT code's cutoffs are the middle of a smooth edge, and its single points have its search for lower electronic states. The slab's runs have no spin, and that with the adsorbate was tested for a magnetic state. This state may have a partly filled band, so it and the clean slab also had single points with a shifted 4×4 mesh. Those move its energy in r²SCAN+rVV10 only by 0.00 eV, and the first mesh's values are kept.", "slab": "The sheet has the bulk crystal's lattice, and one atom is held so that it can't drift. Its cell has 32 Se and 16 W, and one adsorbate on one side, which is 0.66 per nm².", "search": "The learned potential PET-MAD with D3 proposed poses from 80 starts and 24 further moves. DFT took a few steps in 10 trials, and went on to relax 4. The search was for the whole molecule, and didn't look for its reactions, whose products may lie much lower. Starts were put in contact, so a barrier may lie between the gas and a structure here.", "known_errors": "Against 9 measured energies of hydrocarbons, N₂ and CO on graphite or graphene, r²SCAN+rVV10 passed our check. It missed them by 0.01 eV on average (3% of their mean), and changes between like cases by 0.02 eV (7%). The other methods' errors in the energies were 6% in rev-vdW-DF2 and 6% in RPBE-D3. No other layered crystal was checked, so this case counts as unchecked. In 76 adsorptions of molecules on silicon and, less often, its oxide and nitride, mostly weak ones, the mean differences from our values corrected to CCSD(T) were 8% (0.05 eV) for r²SCAN+rVV10, 10% for rev-vdW-DF2, 12% for ωB97M-V, 15% for RPBE-D3 and 17% for HSE06-D3. In 70 random cases, two searches that were at least as thorough as this one differed by over 0.05 eV in five (by up to 1.2 eV, or about 50%), and in a sixth only one of them found a minimum with the molecule whole. So a lower structure is missed in a few per cent or more. In 25 cases, 1.3 to 2 times the area moved the energy by 0.02 eV on average (1%), and 0.19 at most. In 27 cases on nine crystalline faces, a slab half as thick again moved it by 0.01 eV on average (1%) and 0.08 at most, but on rutile TiO₂(110) the thickness moved it by up to 0.3 eV (12%).", "doubts": ["Some of these results are doubtful; see the notes after them."], "adsorption_energy_eV": {"r²SCAN+rVV10": -0.34, "rev-vdW-DF2": -0.34, "RPBE-D3": -0.28, "HSE06-D3": -0.21}, "agreement": "The 4 functionals agree on the sign. They span 0.13 eV, or 38% of r²SCAN+rVV10's value.", "in_r²SCAN+rVV10": {"geometry": {"about": "A bond here is a distance within 0.4 Å of the sum of two covalent radii, or 0.3 Å with H.", "binding": "No atom of it is within bonding distance of the surface, and it has no ordinary hydrogen bond.", "pair_that_comes_nearest_to_a_bond_ang": {"adsorbate O to surface Se": 2.95}, "height_of_its_lowest_O_over_the_outermost_Se_ang": 2.63, "its_most_changed_bonds_free_and_adsorbed_ang": {"O–O": [[1.257, 1.275], [1.257, 1.274]]}, "largest_move_in_the_slab_but_for_H_ang": {"Se": 0.02}, "shortest_distance_to_its_periodic_images_ang": 11.12}, "parts_of_the_energy_eV": {"straining_the_slab": 0.0, "straining_the_adsorbate": 0.02, "joining_the_two_in_those_shapes": -0.36}, "rVV10's_term_within_the_whole_eV": -0.14, "bader_charges_e": {"net_on_the_adsorbate's_atoms": -0.2}, "dipole_of_the_free_adsorbate_debye": 0.65, "shift_of_the_vacuum_level_on_adsorption_eV": 0.18, "vibrations": {"about": "Harmonic and unscaled. The slab is fixed. Modes against the surface are rough, and those under 100 cm⁻¹ aren't listed.", "free_per_cm": [1244, 1152, 749], "adsorbed_per_cm": [1133, 1083, 729, 234], "change_of_zero_point_energy_on_adsorption_eV": 0.02}, "structure": {"about": "In Å, from the slab's nearest atom, with z along the outward normal.", "cell_ang": [[13.2, 0.0, 0.0], [-6.6, 11.431, 0.0], [0.0, 0.0, 20.0]], "adsorbate": ["O -0.58 -1.17 2.65", "O 0.35 -0.49 3.20", "O 1.51 -0.60 2.69"], "nearest_atoms_of_the_slab": ["Se 0.00 0.00 0.00", "Se 3.30 0.00 0.02", "Se -1.66 -2.86 0.02", "Se 1.65 -2.86 0.02", "Se -3.30 -0.01 0.02", "Se 1.65 2.85 0.01", "W 0.00 -1.91 -1.64", "W 1.66 0.95 -1.65", "W 3.29 -1.91 -1.65", "Se 4.94 -2.86 0.02"]}}, "orbital_levels_from_the_vacuum_eV": {"about": "A thin slab's edges differ from a thick crystal's, and may be those of either face. An empty level within 1.2 eV of the vacuum is left out.", "r²SCAN+rVV10": {"clean_slab_over_the_whole_zone": {"highest_filled": -5.35, "lowest_empty": -3.65}, "free_adsorbate": {"highest_filled": -8.2, "lowest_empty": -6.0}, "clean_slab_on_the_mesh": {"highest_filled": -5.4, "lowest_empty": -3.58}, "with_the_adsorbate_on_the_mesh": {"highest_filled": -5.59, "lowest_empty": -5.44, "shares_of_those_on_the_adsorbate": [0.03, 0.9]}}, "HSE06": {"clean_slab_over_the_whole_zone": {"highest_filled": -5.48, "lowest_empty": -3.44}, "free_adsorbate": {"highest_filled": -9.38, "lowest_empty": -5.45}, "clean_slab_on_the_mesh": {"highest_filled": -5.54, "lowest_empty": -3.36}, "with_the_adsorbate_on_the_mesh": {"highest_filled": -5.6, "lowest_empty": -5.2, "shares_of_those_on_the_adsorbate": [0.01, 0.91]}}}, "notes_on_the_results": {"doubts": ["With the adsorbate the slab has little or no gap in r²SCAN+rVV10, so the energy may depend more than usual on the cell, the mesh and the functional."]}, "runs_below": "They are those on the slab with its adsorbate, and any that ran out of memory. The references' had like inputs, and are left out with their warnings. The first steps were stopped after six on purpose, which the DFT code can call a failure.", "run_times": ["search for poses with the learned potential PET-MAD-S 1.6.0 and D3 (51 atoms): 465 s on 16 vCPUs (AMD EPYC).", "r²SCAN+rVV10 first steps from several poses in the DFT code, 3 runs (51 atoms): 433 to 841 s each on 8 vCPUs (AMD EPYC).", "r²SCAN+rVV10 relaxation, 4 runs (51 atoms): 152 to 331 s each on 8 vCPUs (AMD EPYC).", "r²SCAN+rVV10 forces at displaced structures, for vibrations, in the DFT code (51 atoms): 1,081 s on 8 vCPUs (AMD EPYC).", "r²SCAN+rVV10 single point, 2 runs (51 atoms): 841 to 1,502 s each on 8 vCPUs (AMD EPYC).", "rev-vdW-DF2 and RPBE single points (51 atoms): 82 s on 8 vCPUs (AMD EPYC).", "HSE06 single point (51 atoms): 20 s on one H200.", "r²SCAN+rVV10 single point (51 atoms): 303 s on 16 vCPUs (Intel Xeon)."]}